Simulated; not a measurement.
{"formula": "LiBeP", "space_group": "P4/nmm", "property": "point defect", "of": {"defect": "interstitial H"}, "method": {"name": "r²SCAN supercell at one k-point, searched from several starting structures in PBEsol, corrected for its size, and set against HSE06's band edges", "program": "VASP 6.6.1, with our DFT code for the band edges and the permittivity, and pydefect 0.10.1 for the correction", "known_error": "Hydrogen's levels were 0.07 eV from measured ones on average in eight semiconductors; formation energies were 0.5 eV off for Schottky and Frenkel pairs, nearly all in halides, and a like calculation of neutral oxygen vacancies was 0.8 eV off."}, "notes": ["Charges from +1 to −1 were calculated, in a supercell of 60 atoms whose images lie 10.1 Å apart. There, at one mean-value k-point, away from Γ, VASP relaxed ten defect structures with PBEsol, and then, with r²SCAN, the best at each charge that the defect held. A relaxation stops, often at its first step in the second functional, once it is predicted to gain under 4 meV more in the first or 8 meV in the second, and that gain is counted. One that runs out of steps may have up to 50 meV left. The size correction (after Kumagai and Oba) uses a static permittivity of 10.9 to 16.4 by axis.", "Aligned by the mean electrostatic potential, HSE06's valence-band top lies 0.30 eV below r²SCAN's, and its conduction-band bottom 0.07 eV below r²SCAN's, whose gap is 1.53 eV with the supercell's settings. Unless it is said below, a deep level stays put while those edges move, so its depth changes by that edge's shift.", "H₂ is taken as no richer than at 1000 K and 1 bar, and all else is at 0 K.", "Only its likeliest places were calculated, so a lower one may have been missed. Only the nearest neighbours are listed, so longer bonds may be left out.", "The remaining notes are on the crystal's structure and ground state.", "The gap in r²SCAN is typically 20 to 30% too narrow, by our tests."], "caution": "Some of these results are doubtful; see the notes after them.", "structure": {"origin_choice": 2, "cell": {"a": 3.608, "c": 6.003}, "sites": [["Li", "2c", 0.25, 0.25, 0.3535], ["Be", "2a", 0.75, 0.25, 0], ["P", "2c", 0.25, 0.25, 0.783]], "relaxed_in": "r²SCAN", "starting_structure": "a measured one from the Crystallography Open Database"}, "values": {"host_band_gap_eV": 1.77, "stable_charges": [1, -1], "further_charges_may_be_stable": true, "transition_levels": [{"charges": "+1/-1", "above_valence_band_eV": 0.97, "below_conduction_band_eV": 0.8}], "formation_energy_with_fermi_level_at_valence_band_top_eV": {"+1": 1.28, "-1": 3.21}, "formation_energy_with_fermi_level_in_mid_gap_eV": 2.16, "growth_for_these_energies": {"favours_the_defect": "most", "chemical_potentials_from_elements_at_0_K_eV": {"H": -0.71}, "in_equilibrium_with": ["H₂ gas at 1000 K and 1 bar"]}}, "ground_state": {"method": "r²SCAN", "program": "our DFT code", "energy_above_hull_meV_per_atom": 0, "magnetic_order": "none"}, "notes_on_the_results": {"notes": ["The level (+1/−1) is where those two charges cross, but the charge 0 may be stable between them, since the search for a trapped electron found only one that has at most a quarter of its orbital on any one atom, and whose depth this method can't give. Such a carrier can still be a small polaron that one atom shares with its neighbours. By r²SCAN or r²SCAN+rVV10, with the self-interaction taken out, most that we examined had over two thirds of their orbital on seven atoms. The charge of −1 may not be stable at all, since the state at a charge of 0 may lie lower.", "At a charge of +1, it has 1 P at 1.44 Å. At a charge of −1, it has 4 Li at 1.78 Å.", "These further numbers aren't settled. A state at a charge of 0 isn't counted, since a carrier might trap itself more deeply. If it is counted, then by r²SCAN's own states, at +1, 0 and −1, the metastable (+1/0) lies 0.47 eV below the conduction-band bottom. At a charge of 0 the search for a trapped electron found one that is bound by 0.79 eV, but only 20% of it lies on its leading atom. The distortion that traps the electron costs 0.79 eV, so that its light would peak at 0.18 eV."]}, "run_times": {"this_property": ["Our DFT code, r²SCAN single point (6 atoms, 128 k-points): 7 s on 4 vCPUs (Intel Xeon Platinum 8259CL).", "Our DFT code, HSE06 single point with band energies (6 atoms, 128 k-points, bands at 3 k-points): 17 s on 16 vCPUs (AMD EPYC).", "Our DFT code, r²SCAN single point with band energies (6 atoms, 216 k-points, bands at 4 k-points): 5 s on 4 vCPUs (AMD EPYC).", "Our DFT code, r²SCAN DFPT Γ-point phonons, permittivity and Born charges with their ground state (6 atoms, 192 k-points, 600-point k-mesh for the density and further k-points of its own for the field's response): 35 s on 4 vCPUs (AMD EPYC).", "pydefect, finite-size charge corrections, 16 runs: 2 to 4 s each on 4 vCPUs, summing to 38 s.", "Its runs, timed or not, include those on the perfect crystal, and any on an element, but not those behind its hull of competing phases."]}}